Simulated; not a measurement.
{"formula": "ScNbZn4", "space_group": "F-43m", "property": "Bader charges", "method": {"name": "r²SCAN, with Bader's analysis of the density", "program": "our DFT code", "known_error": "In our tests on over 100 crystals, our DFT code's and VASP's mean charges of an element differed by 0.01 e in the median, and by about 0.3 e at most, in perchlorates, where our DFT code's match a calculation with all the electrons."}, "notes": ["A Bader charge is not an oxidation state: in a salt it's usually smaller, and in an alloy it also counts how the atoms share the space.", "Our own script averages the atoms' charges, and gives any maximum of the density on a bond between two like atoms of a non-metal or metalloid to those atoms.", "Electrons between the atoms, as in an electride, count as an atom's unless the density has a maximum there.", "The remaining notes are on the crystal's structure and ground state.", "r²SCAN can give a metal moments that are too large, or that the real one lacks, and can choose the wrong order."], "values": {"mean_charges_e": {"Sc": 1.46, "Nb": 0.45, "Zn": -0.48}, "mean_basin_volumes_Å3": {"Sc": 11.6, "Nb": 19.6, "Zn": 15.9}}, "structure": {"cell": {"a": 7.234}, "sites": [["Sc", "4a", 0, 0, 0], ["Nb", "4c", 0.25, 0.25, 0.25], ["Zn", "16e", 0.6243, 0.6243, 0.6243]], "relaxed_in": "r²SCAN", "starting_structure": "a calculated one from the Alexandria database"}, "ground_state": {"method": "r²SCAN", "program": "our DFT code", "energy_above_hull_meV_per_atom": 56, "magnetic_order": "ferromagnetic"}, "run_times": {"this_property": ["Our DFT code, r²SCAN single point with Bader charges (6 atoms, 1,024 k-points, spin-polarised): 56 s on 4 vCPUs (Intel Xeon)."]}}